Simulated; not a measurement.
{"formula": "Sb2Te3", "space_group": "R-3m", "property": "a dopant's or impurity's charge states, levels and formation energy", "of": {"defect": "interstitial Mg"}, "series": ["Guests between the atoms in Sb2Te3 (R-3m)", "Mg between the atoms in different crystals"], "results": {"r²SCAN+rVV10": {"method": {"name": "r²SCAN+rVV10 supercell at one k-point, searched from several starting structures in PBEsol, corrected for its size, and set against HSE06's band edges, with the energies of the states that are stable or nearly so from a larger supercell of 95 atoms at four k-points", "program": "VASP 6.6.1 for the supercells and the alignment of the band edges, and our DFT code for the host's permittivities, gap in HSE06 and competing phases, with our own scripts for the search, the relaxations and the size correction", "known_error": "As it's run here, against 10 measured levels of interstitials (all in Si or Ge), this method was 0.08 eV off on average, or 7% of the gap (18% at worst), where guessing mid-gap is 27% off. Any that it didn't find in the gap (2) count as at its edge. That passed our mark. For impurities of all sorts it missed our pass mark in Ge, since it lacked over a fifth of the levels and it often mistook the change from one guest to another: 29 levels were 24% of the gap off on average, and mostly too high. The tests of the method as it's run here weren't blind: the calculation, and our rules for which values count, were refined after results on those cases had been seen, though nothing was fitted to them. Formation energies were checked only for 8 interstitial 3d metals in Si, and were 0.43 eV (16%) from measured ones on average, and mostly too low.", "formation_energies": "They are VASP's, all lowered by 0.01 eV, which is our DFT code's difference from it on single points at a charge of +2, each with its own elements. That is because VASP's PAW files here are lighter."}, "values": {"host_band_gap_in_HSE06_eV": 0.43, "stable_charges": [2, 1, 0], "further_charges_may_be_stable": true, "transition_levels": [{"charges": "+2/+1", "rests_on": "a hydrogen-like model with r²SCAN's band mass", "above_valence_band_eV": 0.43, "below_conduction_band_eV": 0.0, "kind": "shallow donor"}, {"charges": "+1/0", "rests_on": "a hydrogen-like model with r²SCAN's band mass", "above_valence_band_eV": 0.43, "below_conduction_band_eV": 0.0, "kind": "shallow donor"}], "formation_energy_with_fermi_level_at_valence_band_top_eV": {"+2": 0.8, "+1": 1.23, "0": 1.66}, "formation_energy_with_fermi_level_in_mid_gap_eV": 1.24, "growth_for_these_energies": {"favours_the_defect": "most", "chemical_potentials_from_elements_at_0_K_eV": {"Mg": -1.83}, "in_equilibrium_with": ["elemental Sb", "solid MgTe from the Materials Project"]}}, "bader_charges": {"method": "Bader's partition of r²SCAN+rVV10's density in our DFT code, on VASP's structures and spins, in units of e. They are usually much smaller than formal charges.", "by_the_cell's_charge": {"+2": {"guest": 1.62, "nearest_neighbours": [{"element": "Sb", "count": 2, "mean_charge": 0.59, "in_the_perfect_crystal": 0.59}, {"element": "Te", "count": 6, "mean_charge": -0.55, "in_the_perfect_crystal": -0.35}]}}}, "second_code": {"method": "Our DFT code repeated the stable states in r²SCAN+rVV10 as single points on VASP's structures and spins, with its own PAW files and its own energies of the elements. It then searched each for a lower electronic state, with the spin free and the atoms held. The structures, the band edges, any change in a larger supercell and any hydrogen-like estimate are taken from the first calculation, so those aren't checked.", "formation_energy_from_the_elements_in_mid_gap": {"VASP_eV": -0.58, "dft_eV": -0.6, "difference_as_percent": -2.7}, "search_by_charge": {"+2": "It found no state more than 0.05 eV lower."}}}, "HSE06": {"method": {"name": "HSE06 supercell at one k-point, with the atoms relaxed from where r²SCAN+rVV10 left them after a search in PBEsol, and corrected for its size, with r²SCAN+rVV10's changes of energy in a larger supercell of 95 atoms at four k-points", "program": "Our DFT code, after the semilocal runs in VASP 6.6.1, with our own scripts for the search, the relaxations and the size correction", "known_error": "As it's run here, against 9 measured levels of interstitials (all in Si or Ge), this method was 0.13 eV off on average, or 12% of the gap (28% at worst), where guessing mid-gap is 26% off. Any that it didn't find in the gap (2) count as at its edge. That missed our pass mark, since it lacked over a fifth of the levels. It gave no value for 1 more. For impurities of all sorts it missed our pass mark in Ge, since it lacked over a fifth of the levels and it often mistook the change from one guest to another: 30 levels were 24% of the gap off on average, and mostly too high. The tests of the method as it's run here weren't blind: the calculation, and our rules for which values count, were refined after results on those cases had been seen, though nothing was fitted to them."}, "values": {"host_band_gap_eV": 0.47, "stable_charges": [2, 1, 0], "further_charges_may_be_stable": true, "transition_levels": [{"charges": "+2/+1", "rests_on": "a hydrogen-like model with r²SCAN's band mass", "above_valence_band_eV": 0.47, "below_conduction_band_eV": 0.0, "kind": "shallow donor"}, {"charges": "+1/0", "rests_on": "a hydrogen-like model with r²SCAN's band mass", "above_valence_band_eV": 0.47, "below_conduction_band_eV": 0.0, "kind": "shallow donor"}]}}, "DD-RSH-CAM": {"method": {"name": "DD-RSH-CAM supercell at one k-point, with the atoms relaxed from where r²SCAN+rVV10 left them after a search in PBEsol, and corrected for its size, with r²SCAN+rVV10's changes of energy in a larger supercell of 95 atoms at four k-points", "program": "Our DFT code, after the semilocal runs in VASP 6.6.1, with our own scripts for the search, the relaxations and the size correction", "known_error": "As it's run here, against 9 measured levels of interstitials (all in Si or Ge), this method was 0.23 eV off on average, or 20% of the gap (54% at worst), and mostly too high, where guessing mid-gap is 26% off. Any that it didn't find in the gap (2) count as at its edge. That missed our pass mark, since it lacked over a fifth of the levels. It gave no value for 1 more. For impurities of all sorts it missed our pass mark in Ge, since it lacked over a fifth of the levels and it often mistook the change from one guest to another: 30 levels were 23% of the gap off on average, and mostly too high. The tests of the method as it's run here weren't blind: the calculation, and our rules for which values count, were refined after results on those cases had been seen, though nothing was fitted to them."}, "values": {"host_band_gap_eV": 0.28, "stable_charges": [2, 1, 0], "further_charges_may_be_stable": true, "transition_levels": [{"charges": "+2/+1", "rests_on": "a hydrogen-like model with r²SCAN's band mass", "above_valence_band_eV": 0.28, "below_conduction_band_eV": 0.0, "kind": "shallow donor"}, {"charges": "+1/0", "rests_on": "a hydrogen-like model with r²SCAN's band mass", "above_valence_band_eV": 0.28, "below_conduction_band_eV": 0.0, "kind": "shallow donor"}]}}}, "agreement": "The functionals r²SCAN+rVV10, HSE06 and DD-RSH-CAM agree that this defect can turn positive (a donor level), and that it is stable at a charge of +2, +1 and 0. A level counts here however deep it is, and needn't dope the crystal. Further charges may be stable in each. Of the levels that can be compared, (+2/+1) differs most: r²SCAN+rVV10, HSE06 and DD-RSH-CAM make it shallow by the same hydrogen-like model, and differ by under 1% of the gap. These results aren't independent: the hybrids start from r²SCAN+rVV10's structures and spins, or from each other's, and try no other charge, and r²SCAN+rVV10 takes HSE06's band edges.", "formation_energy_from_the_elements_in_mid_gap": {"about": "The guest comes from its element at 0 K, and any atom that it replaces returns to its own, so no compound limits their chemical potentials. The Fermi level is in the middle of HSE06's gap, and each method has its own lowest charge there. The elements have r²SCAN's structures and magnetic orders in each method, but for weak moments and moves worth under 0.05 eV, and any change that r²SCAN found in a larger supercell is added in each. Unless it's noted otherwise, the r²SCAN and rev-vdW-DF2 values are VASP's, shifted by our DFT code's difference from it on single points in r²SCAN. The HSE06 value comes from the same code and supercells as its levels, with no dispersion forces. The rev-vdW-DF2 value comes from single points in VASP on r²SCAN's structures and spins, at each charge within 0.5 eV of the lowest in r²SCAN. HSE06's and rev-vdW-DF2's formation energies haven't been checked against measurements.", "r²SCAN+rVV10": {"program": "VASP, shifted towards our DFT code", "charge": 2, "energy_eV": -0.6}, "HSE06": {"program": "our DFT code", "charge": 2, "energy_eV": -0.6, "by_charge_with_fermi_level_at_valence_band_top_eV": {"+2": -1.07}}, "rev-vdW-DF2": {"program": "VASP, shifted towards our DFT code", "charge": 2, "energy_eV": -0.46}, "agreement": {"on_the_sign": "they agree", "spread_eV": 0.14, "spread_as_percent_of_the_mean_size": 25}}, "explaining_quantities": {"about": "These are for the first supercell, and the charges that came out stable, except those whose energy is only an estimate. Each functional relaxes from the last one's structure, and stops once it's predicted to gain under 8 meV more (16 in r²SCAN, after its first step), so distances may be a few hundredths of an Å off its own minimum, or still the last one's. One k-point can split bonds that should be equal, by as much as 6% for a soft centre in a narrow gap, and so a splitting of that size doesn't show a real distortion. A guest's move off its site may be false too. Orbitals are Kohn–Sham ones at the supercell's one k-point, which misses the band edges, and count from that functional's own valence-band top with no correction for the cell's charge, so they aren't transition levels. The nearest atoms needn't all be bonded.", "host_band_edges_on_r²SCAN+rVV10's_structure_with_the_mean_potentials_aligned": {"r²SCAN+rVV10": {"valence_band_top_eV": 0.0, "conduction_band_bottom_eV": 0.26}, "HSE06": {"valence_band_top_eV": -0.16, "conduction_band_bottom_eV": 0.27}}, "host_static_permittivity_in_r²SCAN_principal_values": [32.1, 232.4, 232.4], "r²SCAN+rVV10": {"moments_and_shares": "within VASP's atomic spheres", "by_charge": {"+2": {"nearest_atoms_Å": {"Te": [2.9, 2.92, 2.93, 2.94, 2.94, 2.94], "Sb": [3.39, 3.39]}, "largest_move_of_a_host_atom_Å": 0.23, "the_cell's_moment_μB": 0, "highest_filled_orbital": {"eV": -0.31, "percent_on_the_guest": 0}, "lowest_empty_orbital": {"eV": 0.35, "percent_on_the_guest": 1}}}}, "HSE06": {"moments_and_shares": "Hirshfeld's and Voronoi's, in our DFT code", "by_charge": {"+2": {"nearest_atoms_Å": {"Te": [2.92, 2.93, 2.94, 2.95, 2.95, 2.96], "Sb": [3.4, 3.41]}, "largest_move_of_a_host_atom_Å": 0.23, "the_cell's_moment_μB": 0, "highest_filled_orbital": {"eV": -0.3, "percent_on_the_guest": 0}, "lowest_empty_orbital": {"eV": 0.59, "percent_on_the_guest": 2}}}}, "DD-RSH-CAM": {"moments_and_shares": "Hirshfeld's and Voronoi's, in our DFT code", "by_charge": {"+2": {"nearest_atoms_Å": {"Te": [2.92, 2.93, 2.94, 2.95, 2.95, 2.95], "Sb": [3.39, 3.39]}, "largest_move_of_a_host_atom_Å": 0.23, "the_cell's_moment_μB": 0, "highest_filled_orbital": {"eV": -0.32, "percent_on_the_guest": 0}, "lowest_empty_orbital": {"eV": 0.42, "percent_on_the_guest": 2}}}}}, "structure": {"host": {"relaxed_in": "r²SCAN+rVV10", "relaxed_by": "our DFT code", "cell": {"a": 4.286, "c": 30.922}, "sites": [["Sb", "6c", 0, 0, 0.3973], ["Te", "3a", 0, 0, 0], ["Te", "6c", 0, 0, 0.2145]], "starting_structure": "a measured one from the Crystallography Open Database"}, "defect_in_r²SCAN+rVV10": {"supercell_vectors_Å": [[10.716, -3.712, 0.0], [-4.286, 2.475, -10.307], [0.0, 14.849, 0.0]], "the_16_nearest_atoms_from_the_guest_by_charge_Å": {"+2": [["Te", -2.12, 1.25, 1.54], ["Te", 2.13, -1.24, -1.56], ["Te", -0.01, -2.5, 1.53], ["Te", 2.18, 1.25, 1.51], ["Te", -2.16, -1.25, -1.55], ["Te", 0.03, 2.5, -1.55], ["Sb", -0.04, 0.01, 3.39], ["Sb", 0.05, -0.01, -3.39], ["Te", -4.27, -2.5, 1.45], ["Te", 0.04, 4.98, 1.45], ["Te", 4.29, 2.51, -1.47], ["Te", 4.32, -2.49, 1.45], ["Te", -4.3, 2.5, -1.48], ["Te", -0.03, -4.98, -1.49], ["Sb", 2.18, -3.71, 3.17], ["Sb", -2.16, 3.72, -3.19]]}}}, "notes": {"on all the methods": ["Charges from +2 to 0 were calculated, in a supercell of 50 atoms whose images lie 11.3 Å apart. There, at one mean-value k-point, away from Γ, VASP relaxed 22 defect structures with PBEsol, and then, with r²SCAN+rVV10, the best at each charge that the defect held. A relaxation stops, often at its first step in the second functional, once it is predicted to gain under 4 meV more in the first or 8 meV in the second (16 after its first step), and that gain is counted. One that runs out of steps may have up to 50 meV left. The size correction (after Kumagai and Oba) uses a static permittivity of 32 to over 200 by axis. Across a direct gap of only 0.29 eV that permittivity may be too large, and so the correction too small. It may also be unconverged. Of the structures in PBEsol, 12 began from random places, at a charge of +2. Where PBEsol left other forms near the best there, the lowest few were relaxed in r²SCAN+rVV10 too. That stage found no clearly lower state that is counted.", "No run was made at a negative charge, since the search stops where PBEsol shows no level of the defect's own for more electrons, so such a state isn't ruled out.", "Only its likeliest places and some random ones were calculated, so a lower one may have been missed.", "A guest that takes a host atom's site, and leaves that atom between the others, can count as this defect too, but the search often misses such forms. The values aren't compared with those of the two as separate defects, which may cost less.", "Only the nearest neighbours are listed, so longer bonds may be left out.", "Every value leaves out spin–orbit coupling, which in r²SCAN+rVV10 narrows the host's gap by 0.16 eV (59%).", "The host was relaxed with its symmetry kept. On a coarser k-mesh that both codes took, VASP's gap with the supercell's PAW files differs from our DFT code's in HSE06 by −0.080 eV (−18.4%), and in DD-RSH-CAM by −0.078 eV (−27.9%). The conduction-band bottom is set by our DFT code's gap, so depths below it from VASP's cells would change by as much against VASP's own.", "DD-RSH-CAM's share of exact exchange comes from the electronic permittivity in r²SCAN, and wasn't made self-consistent. Fitted to the screening in the random-phase approximation on r²SCAN's bands, its inverse range is 1.18 Å⁻¹.", "Spin–orbit coupling closes the host's gap in r²SCAN, or nearly does, and may invert its bands, so that gap's change may understate how far the edges move.", "The search can still miss a lower structure. In 91 settled defects of a random sample, twelve further random starting structures at each charge that they held lowered the least energy at some Fermi level by over 0.1 eV in 11, in r²SCAN's first supercell. The median of those falls was 0.4 eV (17% of the gap), and the largest 1.9 eV. Counting unstable charges too, 27 of 424 states fell by over 0.1 eV. This record's values include no such further random structures.", "To scale any error here, 0.1 eV is 23% of this crystal's gap in HSE06. The tests and other runs of ours that the methods' notes cite mostly used earlier builds of the programs."], "on r²SCAN+rVV10": ["Aligned by the mean electrostatic potential, HSE06's valence-band top lies 0.16 eV below r²SCAN+rVV10's, and its conduction-band bottom 0.02 eV above r²SCAN+rVV10's, whose gap is 0.26 eV with the supercell's settings. Unless it is said below, a deep level stays put while those edges move, so its depth changes by that edge's shift.", "With r²SCAN+rVV10, VASP also relaxed the states that are stable or nearly so in a larger supercell, of 95 atoms whose images lie 14.9 Å apart, and corrected them likewise. That changed their energies by +0.03 eV at +2. In that cell they and the perfect crystal were last relaxed with four k-points in place of one, which by itself changed their energies by up to 0.02 eV. The results include those changes, while the structures are the first cell's. Any other charge takes the change of the nearest one that was repeated. Counting from the valence-band top, the first cell alone gave (+2/+1) shallow, under 0.01 eV from the conduction-band bottom by a hydrogen-like model; (+1/0) shallow, under 0.01 eV from the conduction-band bottom by a hydrogen-like model.", "The level (+2/+1) is shallow: no deeper state of its electron was found by a search that began in PBEsol, and a hydrogen-like model with a calculated band mass of 0.28 free-electron masses binds it by under 0.01 eV. The level (+1/0) is shallow: no deeper state of its electron was found by a search that began in PBEsol, and a hydrogen-like model with a calculated band mass of 0.28 free-electron masses binds it by under 0.01 eV.", "At a charge of +2, it has 6 Te at 2.90 to 2.94 Å and 2 Sb at 3.39 Å.", "From its element at 0 K, whatever else that would form, it costs 1.83 eV less.", "The chemical potentials rest on energies at 0 K in r²SCAN+rVV10, by our DFT code, of the elements, the host and any competing phases, each relaxed within its symmetry and searched for lower magnetic states in small cells. Those phases were picked from lists of known and predicted crystals by earlier calculations and learned potentials' estimates, so one may have been missed. Unmeasured cells that seem to be only the host with a little of the guest weren't counted."], "on HSE06": ["Our DFT code then relaxed the perfect cell and two of the defect's structures in HSE06, on the same lattice but without dispersion forces. The perfect cell's atoms moved by up to 0.03 Å, which gained 0.04 eV, and the defect's structures were given the same moves beforehand. The valence-band top and the gap of 0.47 eV are HSE06's by our DFT code for the crystal's own cell, whose atoms were relaxed likewise, but on a k-mesh and with its symmetry kept. That widened the gap by 0.04 eV.", "At each structure's end our DFT code searched for a lower electronic state, with the net spin free. The atoms were held in that search, so it can miss a state that is lower only once they have moved. For the states that count it found none more than 0.03 eV lower.", "With r²SCAN+rVV10, VASP also relaxed the states that are stable or nearly so in a larger supercell, of 95 atoms whose images lie 14.9 Å apart, and corrected them likewise. That changed their energies by +0.03 eV at +2. In that cell they and the perfect crystal were last relaxed with four k-points in place of one, which by itself changed their energies by up to 0.02 eV. HSE06 wasn't run in that cell, and its energies at those charges are given the same changes. Any other charge takes the change of the nearest one that was repeated.", "As the Fermi level rises through the gap, the defect's charge goes from +2 to +1, then 0. (+2/+1) is shallow: no deeper state of its electron was found, and a hydrogen-like model with a calculated band mass of 0.28 free-electron masses binds it by under 0.01 eV. (+1/0) is shallow: no deeper state of its electron was found, and a hydrogen-like model with a calculated band mass of 0.28 free-electron masses binds it by under 0.01 eV. No negative state was found to be stable in the gap.", "Counting from the valence-band top, the study from r²SCAN+rVV10's energies, in HSE06's gap of 0.43 eV on r²SCAN's structure, has (+2/+1) shallow, under 0.01 eV from the conduction-band bottom by a hydrogen-like model; (+1/0) shallow, under 0.01 eV from the conduction-band bottom by a hydrogen-like model.", "At a charge of +2, it has 6 Te at 2.92 to 2.96 Å and 2 Sb at 3.40 Å.", "In HSE06 some of the charge is in a band at a charge of +1, so that state is left out.", "The defect's own relaxation in HSE06 gained 0.01 eV at +2.", "These further numbers aren't settled. A state at a charge of +1 isn't counted, since some of the charge is in a band. If it is counted, then by HSE06's own states, at +2 and +1, (+2/+1) lies 0.03 eV inside the conduction band. The energy of so spread an electron depends on the cell. At its one k-point, the perfect crystal's lowest empty level lies 0.14 eV above the conduction-band bottom, and the electron gains up to 0.08 eV by exchange with itself.", "A shallow level's depth isn't the hybrid's own, since the model takes the mass and permittivity that the study in r²SCAN used."], "on DD-RSH-CAM": ["Our DFT code then relaxed the perfect cell and two of the defect's structures in DD-RSH-CAM, on the same lattice but without dispersion forces. The perfect cell's atoms moved by up to 0.01 Å, which gained 0.00 eV, and the defect's structures were given the same moves beforehand. The valence-band top and the gap of 0.28 eV are DD-RSH-CAM's by our DFT code for the crystal's own cell, whose atoms were relaxed likewise, but on a k-mesh and with its symmetry kept. That hardly changed the gap. DD-RSH-CAM's share of exact exchange falls from 100% at short range to 3% at long range, which is the inverse of the crystal's electronic permittivity, and is half way between at 0.4 Å.", "At each structure's end our DFT code searched for a lower electronic state, with the net spin free. The atoms were held in that search, so it can miss a state that is lower only once they have moved. For the states that count it found none more than 0.03 eV lower.", "With r²SCAN+rVV10, VASP also relaxed the states that are stable or nearly so in a larger supercell, of 95 atoms whose images lie 14.9 Å apart, and corrected them likewise. That changed their energies by +0.03 eV at +2. In that cell they and the perfect crystal were last relaxed with four k-points in place of one, which by itself changed their energies by up to 0.02 eV. DD-RSH-CAM wasn't run in that cell, and its energies at those charges are given the same changes. Any other charge takes the change of the nearest one that was repeated.", "As the Fermi level rises through the gap, the defect's charge goes from +2 to +1, then 0. (+2/+1) is shallow: no deeper state of its electron was found, and a hydrogen-like model with a calculated band mass of 0.28 free-electron masses binds it by under 0.01 eV. (+1/0) is shallow: no deeper state of its electron was found, and a hydrogen-like model with a calculated band mass of 0.28 free-electron masses binds it by under 0.01 eV. No negative state was found to be stable in the gap.", "Counting from the valence-band top, the study from r²SCAN+rVV10's energies, in HSE06's gap of 0.4 eV, has (+2/+1) shallow, under 0.01 eV from the conduction-band bottom by a hydrogen-like model; (+1/0) shallow, under 0.01 eV from the conduction-band bottom by a hydrogen-like model.", "At a charge of +2, it has 6 Te at 2.92 to 2.95 Å and 2 Sb at 3.39 Å.", "In DD-RSH-CAM some of the charge is in a band at a charge of +1, so that state is left out.", "The defect's own relaxation in DD-RSH-CAM gained 0.01 eV at +2.", "These further numbers aren't settled. A state at a charge of +1 isn't counted, since some of the charge is in a band. If it is counted, then by DD-RSH-CAM's own states, at +2 and +1, (+2/+1) lies 0.07 eV inside the conduction band. The energy of so spread an electron depends on the cell. At its one k-point, the perfect crystal's lowest empty level lies 0.16 eV above the conduction-band bottom, and the electron gains up to 0.05 eV by exchange with itself.", "A shallow level's depth isn't the hybrid's own, since the model takes the mass and permittivity that the study in r²SCAN used."]}, "run_times": ["HSE06 single point, with a search for lower states, in our DFT code (50 atoms): 730 s on 8 vCPUs (Intel Xeon).", "HSE06 relaxation, with a search for lower states, in our DFT code, 3 runs (50 to 51 atoms): 315 to 666 s each on 8 vCPUs (AMD EPYC, Intel Xeon).", "HSE06 band edges of the host in our DFT code (5 atoms): 8 s on 16 vCPUs (AMD EPYC).", "HSE06 relaxation of the host's own cell in our DFT code (5 atoms): 22 s on 8 vCPUs (Intel Xeon).", "HSE06 band edges of the host in our DFT code (5 atoms): 18 s on 8 vCPUs (Intel Xeon).", "DD-RSH-CAM single point, with a search for lower states, in our DFT code (50 atoms): 421 s on 8 vCPUs (AMD EPYC).", "DD-RSH-CAM relaxation, with a search for lower states, in our DFT code, 3 runs (50 to 51 atoms): 544 to 1,215 s each on 8 vCPUs (Intel Xeon).", "DD-RSH-CAM band edges of the host in our DFT code (5 atoms): 7 s on 16 vCPUs (AMD EPYC).", "DD-RSH-CAM relaxation of the host's own cell in our DFT code (5 atoms): 43 s on 8 vCPUs (Intel Xeon).", "DD-RSH-CAM band edges of the host in our DFT code (5 atoms): 16 s on 8 vCPUs (AMD EPYC).", "HSE06 single point of a reference in our DFT code (2 atoms): 17 s on 8 vCPUs (AMD EPYC).", "r²SCAN+rVV10 single point, with a search for lower states, in our DFT code, 2 runs (50 to 51 atoms): 72 to 127 s each on 8 vCPUs (Intel Xeon).", "r²SCAN+rVV10 single point of a reference in our DFT code (2 atoms): 11 s on 8 vCPUs (Intel Xeon)."]}